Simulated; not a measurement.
{"formula": "C7H2Ag2O6", "space_group": "C2/c", "property": "band gap under pressure", "method": {"name": "r²SCAN+rVV10, from cells of slightly less and more volume with the shape and atoms relaxed, at 0 K", "program": "dft", "known_error": "In our tests of r²SCAN on nine mostly stiff crystals without moments, the gap's dE/d ln V was on average 1.0 eV from the measured one and its dE/dP 7 meV per GPa, though a soft crystal's error per GPa can be many times that."}, "notes": ["The remaining notes are on the crystal's structure and ground state.", "r²SCAN+rVV10 puts Cu's and Ag's filled d levels too high, so such a compound's gap is typically 0.8 to 1.5 eV too narrow, and can close."], "structure": {"cell": {"a": 3.918, "b": 16.32, "c": 11.227, "beta": 97.4}, "sites": [["Ag", "8f", 0.1927, 0.2039, 0.3825], ["H", "8f", 0.2626, 0.4719, 0.5897], ["C", "4e", 0, 0.5452, 0.25], ["C", "8f", 0.1426, 0.4154, 0.1653], ["C", "8f", 0.1425, 0.4982, 0.1598], ["C", "8f", 0.18, 0.1424, 0.9112], ["O", "4e", 0, 0.3744, 0.25], ["O", "4e", 0, 0.6225, 0.25], ["O", "8f", 0.0453, 0.1116, 0.9959], ["O", "8f", 0.1707, 0.2163, 0.8783]], "relaxed_in": "r²SCAN+rVV10", "starting_structure": "a measured one from the Crystallography Open Database"}, "values": {"gap_slope_with_pressure_meV_per_GPa": null, "gap_slope_with_log_volume_eV": null, "least_direct_gap_slope_with_log_volume_eV": 2.47, "hydrostatic_bulk_modulus_GPa": 31.7}, "ground_state": {"method": "r²SCAN+rVV10", "program": "dft", "energy_above_hull_meV_per_atom": 276, "band_gap_eV": 1.89, "magnetic_order": "none"}, "notes_on_the_results": {"notes": ["With 2% less and more volume (steps of 0.02 in ln V), and the shape and atoms relaxed, the pressure changes by +0.70 and −0.57 GPa, which is a bulk modulus of 31.7 GPa. Each 1% of volume changes a by 0.50%, b by 0.11% and c by 0.30%, and the angles too.", "The r²SCAN+rVV10 gap changes by −48 meV when squeezed and by +58 meV when stretched. Those make no single slope, as the bottom of the conduction bands moves to another k-point when squeezed. The squeezed side alone gives a dE/d ln V of 2.39 eV and the stretched side 2.89, and neither counts as a result.", "The least direct gap changes by −46 meV when squeezed and by +53 meV when stretched, so its dE/d ln V is 2.47 eV and its dE/dP is −77.8 meV per GPa.", "The remaining notes are on the crystal's structure and ground state.", "Its volume ends 6% smaller and its cell's c ends 6% shorter than in the measured structure from which it began."]}, "run_times": {"this_property": ["r²SCAN+rVV10 relaxation in a fixed cell, 9 runs (34 atoms, 120 k-points): from 21 s (2 steps) to 57 s (9 steps) on 16 vCPUs (AMD EPYC), summing to 6.0 min.", "r²SCAN+rVV10 single point with band energies, 3 runs (34 atoms, 24 k-points, bands at 67 k-points): 14 to 22 s each on 16 vCPUs (AMD EPYC), summing to 51 s.", "Together these used 1.8 vCPU-hours."]}}